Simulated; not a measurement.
{"formula": "CuNbO3", "space_group": "P2_1/c", "property": "point defect", "of": {"defect": "interstitial Cu"}, "method": {"name": "r²SCAN supercell at one k-point, searched from several starting structures in PBEsol, relaxed in VASP, given its energies by single points in our DFT code, corrected for its size, and set against HSE06's band edges", "program": "VASP 6.6.1 for the supercells' structures, with our DFT code for their energies, our DFT code for the band edges and the permittivity, and pydefect 0.10.1 for the correction", "known_error": "This sort of defect wasn't checked systematically, but donors' levels deeper than 0.1 eV were 0.4 eV from measured ones on average, and anion vacancies' 0.6 eV; formation energies were 0.5 eV off for Schottky and Frenkel pairs, nearly all in halides, and a like calculation of neutral oxygen vacancies was 0.8 eV off. All those tests but the oxygen vacancies' had VASP's energies for the supercells, and not our DFT code's. The cells weren't relaxed again in our DFT code, which would usually change the energies only slightly. A capture's relaxation and emission peak are more sensitive to that."}, "notes": ["Charges from +3 to −1 were calculated, in a supercell of 80 atoms whose images lie 10.2 Å apart. There, at one mean-value k-point, away from Γ, VASP relaxed 13 defect structures with PBEsol, and then, with r²SCAN, the best at each charge that the defect held. A relaxation stops, often at its first step in the second functional, once it is predicted to gain under 4 meV more in the first or 8 meV in the second, and that gain is counted. One that runs out of steps may have up to 50 meV left. The size correction (after Kumagai and Oba) uses a static permittivity of 35 to 54 by axis.", "Where Cu has a partly filled d or f shell, its levels are less sure, since r²SCAN misplaces such a shell.", "Each charge's spin was chosen at a k-point that splits degenerate levels, and in PBEsol unless another came close there, so a higher one may be the true one. Only its likeliest places were calculated, so a lower one may have been missed. Only the nearest neighbours are listed, so longer bonds may be left out.", "The remaining notes are on the crystal's structure and ground state.", "A real form can lie above another if it is made at high pressure or temperature. DFT can also misrank two forms, as r²SCAN puts rutile above anatase, and hcp Co above bcc.", "r²SCAN binds monovalent Cu in oxides too weakly against divalent Cu and the metal, by about 0.1 eV for each Cu atom in our test against measurement. So it makes Cu₂O unstable against CuO and Cu, though the real one is stable.", "r²SCAN puts Cu's and Ag's filled d levels too high, so such a compound's gap is typically 0.8 to 1.5 eV too narrow, and can close."], "caution": "Some of these results are doubtful; see the notes after them.", "structure": {"cell": {"a": 5.65, "b": 5.115, "c": 7.685, "beta": 95.35}, "sites": [["Cu", "4e", 0.2403, 0.2303, 0.0025], ["Nb", "4e", 0.2584, 0.732, 0.2815], ["O", "4e", 0.0527, 0.0646, 0.8079], ["O", "4e", 0.247, 0.6215, 0.0056], ["O", "4e", 0.437, 0.0549, 0.1917]], "relaxed_in": "r²SCAN", "starting_structure": "a measured one from the Crystallography Open Database"}, "values": {"host_band_gap_eV": 1.82, "stable_charges": [2, 1, 0], "transition_levels": [{"charges": "+2/+1", "above_valence_band_eV": 0.9, "below_conduction_band_eV": 0.92}, {"charges": "+1/0", "above_valence_band_eV": 1.81, "below_conduction_band_eV": 0.01, "kind": "shallow donor"}], "formation_energy_with_fermi_level_at_valence_band_top_eV": {"+2": 0.19, "+1": 1.09, "0": 2.9}, "formation_energy_with_fermi_level_in_mid_gap_eV": 2.0, "growth_for_these_energies": {"favours_the_defect": "most", "chemical_potentials_from_elements_at_0_K_eV": {"Cu": 0.0}, "in_equilibrium_with": ["the phases into which the crystal would decompose, in its place", "elemental Cu"]}, "unpaired_electrons": {"+2": 1, "+1": 0}, "capture_of_a_carrier": {"charge_before": 2, "captures": "electron", "zero_phonon_line_eV": 0.92, "relaxation_energy_eV": 0.39, "mean_phonon_energy_meV": 32, "huang_rhys_factor": null, "classical_barrier_to_nonradiative_capture_eV": 0.18, "emission_peak_if_radiative_eV": 0.53, "emission_width_at_300_K_eV": 0.35}}, "ground_state": {"method": "r²SCAN", "program": "our DFT code", "energy_above_hull_meV_per_atom": 73, "magnetic_order": "none"}, "notes_on_the_results": {"notes": ["Aligned by the mean electrostatic potential, HSE06's valence-band top lies 0.89 eV below r²SCAN's, and its conduction-band bottom 0.12 eV above r²SCAN's, whose gap is 0.82 eV with the supercell's settings. Unless it is said below, a deep level stays put while those edges move, so its depth changes by that edge's shift.", "The formation energies and levels are from single points in our DFT code with r²SCAN, at the same k-point, on the structures that VASP relaxed: the perfect cell's and the defect's at charges of +3, +2 and +1. The elements' energies are our DFT code's too, as the chemical potentials are. The structures, the spins, the orbitals that decide which states count, the band masses and the relaxation that follows a capture are VASP's. So are r²SCAN's own gap and band edges above.", "The level (+1/0) is shallow: no deeper state of its electron was found by a search that began in PBEsol, and a hydrogen-like model with a calculated band mass of 1.3 free-electron masses binds it by under 0.01 eV.", "At a charge of +1, it has 3 O at 1.89 to 2.07 Å and 1 Cu at 2.30 Å, and one Cu atom has moved 0.7 Å away from it. At a charge of +2, with one unpaired electron and 60% of the atoms' spin on four Cu, it has 2 O at 1.84 Å.", "These energies put the crystal 73 meV per atom above its competing phases of other formulas, so it is taken as level with them, which narrows the chemical potentials' range or fixes them.", "At a charge of +2 the defect can capture an electron from the conduction-band bottom, which frees 0.92 eV. The atoms then move, by 7.4 amu^½ Å in mass-weighted distance, and give 0.39 eV to phonons, so the emission peaks at 0.53 eV. Of that relaxation, 0.13 eV is the correction for the cell's size, mostly for the ions' polarisation beyond it. The motion and its forces are only those within the cell. By the forces that set off that motion, the phonons' mean energy is 32 meV, and so the Huang–Rhys factor is 12. That makes the band 0.26 eV wide at half its height in the cold, and 0.35 eV at 300 K. The two states' parabolas cross 0.18 eV up, which is the classical barrier to capture without light. Any error in HSE06's gap passes into these energies. Stiff modes rule the phonons' mean energy, and far softer ones the atoms' motion, so that Huang–Rhys factor can't be trusted. This isn't the light of a transition within Cu's own d or f shells, which wasn't calculated. In our tests in GaN, this method's emission peaks were 0.15 to 0.9 eV too low.", "These numbers aren't settled, and are only for information. With the Fermi level at the valence-band top, the formation energy came out at 1.28 eV at a charge of +3.", "O₂ is taken as no richer than at 1000 K and 1 bar, and all else is at 0 K. No growth is in equilibrium with so unstable a crystal. Its own atoms' chemical potentials are on average 0.07 eV higher than those that are used, and one element's may be many times that, which would shift the formation energies, but not the levels.", "The remaining notes are on the crystal's structure and ground state.", "The crystal's relaxation began in space group Pc with 20 atoms in the primitive cell, and ended within 0.03 Å of the higher symmetry of space group P2_1/c.", "Another structure of this formula, a measured one (COD 1530352) in space group C2/m, lies 41 meV per atom below the crystal."]}, "run_times": {"this_property": ["Our DFT code, r²SCAN single point (20 atoms, 48 k-points): 16 s on 4 vCPUs (Intel Xeon).", "Our DFT code, r²SCAN single point (20 atoms, 168 k-points): 8 s on 16 vCPUs (AMD EPYC).", "Our DFT code, HSE06 single point with band energies (20 atoms, 72 k-points, bands at 4 k-points): 2.9 min on 16 vCPUs (Intel Xeon).", "Our DFT code, r²SCAN single point with band energies (20 atoms, 80 k-points, bands at 4 k-points): 19 s on 4 vCPUs (Intel Xeon).", "Our DFT code, r²SCAN DFPT Γ-point phonons, permittivity and Born charges with their ground state (20 atoms, 96 k-points, further k-points of its own for the field's response): 1.9 min on 16 vCPUs (AMD EPYC).", "pydefect, finite-size charge corrections, 17 runs: 2 to 4 s each on 4 vCPUs, summing to 47 s.", "Our DFT code, r²SCAN single point, 4 runs (1 k-point): from 28 s (81 atoms, charged cell) to 60 s (81 atoms, spin-polarised, charged cell) on 4 vCPUs (Intel Xeon), summing to 2.9 min.", "Its runs, timed or not, include those on the perfect crystal, and any on an element, but not those behind its hull of competing phases."]}}